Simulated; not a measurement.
{"formula": "CaPtPb", "space_group": "Pnma", "property": "relaxed structure and formation energy", "method": {"name": "r²SCAN", "program": "dft", "known_error": "On alloys and other crystals with few anions or none in our tests, it missed measured formation enthalpies by 0.05 eV per atom and volumes by 1.5% on average. Its competing phases and elements may have used one too. Put on one zero, their energies agreed within 0.13 meV per atom in nine of ten, but about one magnetic run in fifty ended in another state."}, "notes": ["A learned potential took the relaxation's first steps, and DFT finished it. No distortion of lower symmetry was looked for, except any that an order of spins or orbitals brings, so the crystal may be unstable against one.", "The values with spin–orbit coupling rest on a further run, with no atom moved. All the others leave it out. In our tests on four compounds of Pb, formation energies lay 0.12 eV per atom below measured enthalpies on average without the coupling, and 0.03 below with it.", "The hull is built from a list of measured and predicted phases of these elements, in the same method. Most of those were relaxed by a learned potential and then loosely by DFT, which in a few left the potential's cell as it was.", "In our tests the cohesive energies of 22 transition metals missed by 0.4 eV per atom on average, and a compound carries its elements' errors in proportion.", "Without spin–orbit coupling, which lowers free atoms of Tl, Pb, Bi and Po, the cohesive energy is too high.", "The states at the Fermi level are averaged over about 0.1 eV.", "The formation energy is relative to fcc Ca, fcc Pt and fcc Pb."], "caution": "Some of these results are doubtful; see the notes after them.", "values": {"formation_energy_eV_per_atom": -0.803, "energy_above_hull_meV_per_atom": 0, "cohesive_energy_eV_per_atom": 4.33, "band_gap_eV": 0.0, "states_at_fermi_level_per_eV_per_atom": 0.48, "unenhanced_sommerfeld_coefficient_mJ_per_K2_per_mol_of_atoms": 1.14, "density_g_per_cm3": 10.38, "volume_Å3_per_atom": 23.59, "magnetic_order": "none", "formation_energy_with_spin_orbit_eV_per_atom": -0.772, "band_gap_with_spin_orbit_eV": 0.0, "states_at_fermi_level_with_spin_orbit_per_eV_per_atom": 0.47, "dimensions_of_bonding": 3, "is_polar": false, "nearest_neighbours_Å": {"Pt–Pb": 2.77, "Ca–Pt": 3.06}, "neighbours": {"Ca": "5 Pt (1 at 3.06, 2 at 3.27 and 2 at 3.28 Å), 6 Pb at 3.34 to 3.40 Å and 2 Ca at 3.78 Å", "Pt": "4 Pb (1 at 2.77, 2 at 2.79 and 1 at 2.89 Å) and 5 Ca (1 at 3.06, 2 at 3.27 and 2 at 3.28 Å)", "Pb": "4 Pt (1 at 2.77, 2 at 2.79 and 1 at 2.89 Å) and 6 Ca at 3.34 to 3.40 Å"}, "shortest_distances_of_other_pairs_Å": {"Pb–Pb": 3.66}, "lowest_mixture_of_other_formulas": [{"formula": "Ca2Pt2Pb", "space_group": "C2/c", "share_of_atoms": 0.417, "formation_energy_eV_per_atom": -0.897, "structure_is_by_analogy": true}, {"formula": "CaPb3", "space_group": "Pm-3m", "share_of_atoms": 0.333, "formation_energy_eV_per_atom": -0.404, "structure_is_from": "the Materials Project"}, {"formula": "CaPt2", "space_group": "Fd-3m", "share_of_atoms": 0.25, "formation_energy_eV_per_atom": -1.024, "structure_is_from": "the Materials Project"}], "energy_above_that_mixture_meV_per_atom": -38}, "structure": {"cell": {"a": 7.313, "b": 4.697, "c": 8.241}, "sites": [["Ca", "4c", 0.0186, 0.25, 0.1909], ["Pt", "4c", 0.2772, 0.25, 0.8986], ["Pb", "4c", 0.1718, 0.25, 0.5761]], "relaxed_in": "r²SCAN", "before_relaxation": {"source": "a calculated one from the Materials Project", "space_group": "Pnma", "cell": {"a": 7.362, "b": 4.773, "c": 8.333}, "sites": [["Ca", "4c", 0.0197, 0.25, 0.1925], ["Pt", "4c", 0.2732, 0.25, 0.9014], ["Pb", "4c", 0.1712, 0.25, 0.5766]]}}, "notes_on_the_results": {"notes": ["Another structure of this formula, one built by analogy with a form of CaPdPb, in space group P-62m, lies 5 meV per atom above the crystal, which counts as a tie, and has nearly the same volume.", "The relaxed crystal is itself among the listed phases, one from the Materials Project, and the Materials Project or the COD lists a sample in its space group.", "No lower state came from starting with parallel or opposed spins."]}, "run_times": {"relaxation_and_ground_state": ["r²SCAN single point, 8 runs (12 atoms): from 14 s (120 k-points, light settings) to 41 s (120 k-points, spin-polarised, light settings) on 4 vCPUs (AMD EPYC), summing to 3.2 min.", "r²SCAN single point, 4 runs: from 13 s (12 atoms, 120 k-points, spin-polarised, light settings) to 21 s (24 atoms, 64 k-points, spin-polarised, light settings) on 16 vCPUs (AMD EPYC), summing to 67 s.", "r²SCAN relaxation (12 atoms, 144 k-points, 5 steps): 15 s on 16 vCPUs (AMD EPYC).", "r²SCAN single point with band energies (12 atoms, 168 k-points, bands at 170 k-points): 16 s on 16 vCPUs (AMD EPYC).", "r²SCAN single point with density of states (12 atoms, 72 k-points, 576-point k-mesh for the density of states): 14 s on 16 vCPUs (AMD EPYC).", "r²SCAN+SOC single point with density of states (12 atoms, 72 k-points, 576-point k-mesh for the density of states): 36 s on 16 vCPUs (AMD EPYC).", "Together these used 52 vCPU-minutes."]}}